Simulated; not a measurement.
{"formula": "Sr2Ni4Ga3Si", "space_group": "P-4m2", "property": "electric field gradients and quadrupole couplings", "method": {"name": "r²SCAN", "program": "our DFT code", "known_error": "In our tests on 74 crystals, 83 quadrupole couplings of various elements lay typically 10% from the measured ones, and within 25% four times in five, though small ones can be far off."}, "notes": ["The gradients are for atoms at rest. Vzz is the tensor's principal value of largest size. A coupling is the size of eQVzz/h, for the isotope's tabulated quadrupole moment Q (Stone, IAEA, INDC(NDS)-0833, 2021). A site's number counts its element's sites in the structure's order."], "caution": "Some of these results are doubtful; see the notes after them.", "structure": {"cell": {"a": 4.212, "c": 9.738}, "sites": [["Sr", "2g", 0, 0.5, 0.2471], ["Ni", "1a", 0, 0, 0], ["Ni", "1b", 0.5, 0.5, 0], ["Ni", "2g", 0, 0.5, 0.6176], ["Ga", "1c", 0.5, 0.5, 0.5], ["Ga", "2g", 0, 0.5, 0.8817], ["Si", "1d", 0, 0, 0.5]], "relaxed_in": "r²SCAN", "starting_structure": "a guess, made by putting other elements into a known structure and scaling its cell"}, "values": {"sites": {"Sr": {"Vzz_1e21_V_per_m2": 0.04, "asymmetry": 0.0, "isotope": "87Sr", "quadrupole_coupling_size_MHz": 0.314, "highest_NQR_line_MHz": 0.052}, "Ni1": {"Vzz_1e21_V_per_m2": 1.68, "asymmetry": 0.0, "isotope": "61Ni", "quadrupole_coupling_size_MHz": 6.59, "highest_NQR_line_MHz": 3.29}, "Ni2": {"Vzz_1e21_V_per_m2": 1.67, "asymmetry": 0.0, "isotope": "61Ni", "quadrupole_coupling_size_MHz": 6.56, "highest_NQR_line_MHz": 3.28}, "Ni3": {"Vzz_1e21_V_per_m2": 2.07, "asymmetry": 0.11, "isotope": "61Ni", "quadrupole_coupling_size_MHz": 8.12, "highest_NQR_line_MHz": 4.07}, "Ga1": {"Vzz_1e21_V_per_m2": -1.29, "asymmetry": 0.0, "Vzz_axis": "along c", "isotope": "69Ga", "quadrupole_coupling_size_MHz": 5.32, "highest_NQR_line_MHz": 2.66}, "Ga2": {"Vzz_1e21_V_per_m2": -0.71, "asymmetry": 0.03, "Vzz_axis": "along c (towards a neighbouring Ni)", "isotope": "69Ga", "quadrupole_coupling_size_MHz": 2.92, "highest_NQR_line_MHz": 1.46}, "Si": {"Vzz_1e21_V_per_m2": -2.39, "asymmetry": 0.0}}}, "ground_state": {"method": "r²SCAN", "program": "our DFT code", "energy_above_hull_meV_per_atom": 104, "magnetic_order": "none"}, "notes_on_the_results": {"notes": ["By Löwdin's projections, Ga1's p orbital along the axis of Vzz holds 0.81 electrons, and the two across it 0.73 each on average; Ga2's p orbital along the axis of Vzz holds 0.84 electrons, and the two across it 0.80 each on average. These counts move charge from anions to cations, so they compare only between sites with like neighbours, and to about 0.03 electron. In our tests an imbalance of under 0.2 electron followed the gradient poorly.", "The gradient at Ni1, Ni2 and Ni3 is less sure than the known error says. In our repeats of gradients over 0.3 × 10²¹ V/m² that passed our other checks, our DFT code's and VASP's sizes differed by over a quarter at 17 of 48 sites of Ni and 12 of 44 of Ir, against 4% of all others.", "At Sr, Ni1, Ni2, Ni3 and Si, a coarser mesh of k-points may change the gradient by up to a quarter, or by 0.04 × 10²¹ V/m² where it is small."]}, "run_times": {"this_property": ["Our DFT code, r²SCAN single point with electric field gradients, 2 runs (10 atoms): 54 s (2,352 k-points) and 57 s (1,152 k-points) on 16 vCPUs (Intel Xeon).", "Our DFT code, r²SCAN single point (10 atoms, 576 k-points): 63 s on 4 vCPUs (Intel Xeon).", "Together these used 34 vCPU-minutes."]}}